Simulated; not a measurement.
{"formula": "CuFeS2", "space_group": "I-42d", "property": "relaxed structure and ground state", "method": {"name": "MS2", "program": "VASP 6.6.1", "in_general": "The crystal is relaxed with density functional theory in VASP, a plane-wave PAW code, using MS2, a meta-GGA functional, with spin. DFT starts from a learned potential's guess (PET-MAD or PET-OMat) where that lies near the starting structure, and from the starting structure too where the guess goes far. A few collinear magnetic orders are tried wherever a moment survives, and the relaxation keeps the starting symmetry unless such an order lowers it. All this is at 0 K, for perfectly ordered crystals, without zero-point energy, spin–orbit coupling, a Hubbard U or long-range dispersion forces. VASP gives the energies, forces and stresses, and our own optimiser moves the atoms and the cell, with the stress corrected for the finite cutoff. In our tests, runs on one structure settled in states up to 0.17 eV per atom apart, and volumes were up to 8% too small."}, "structure": {"cell": {"a": 5.262, "c": 10.361}, "sites": [["Cu", "4a", 0, 0, 0], ["Fe", "4b", 0, 0, 0.5], ["S", "8d", 0.2552, 0.25, 0.125]], "relaxed_in": "MS2", "starting_structure": "a measured one from the Crystallography Open Database", "before_relaxation": {"space_group": "I-42d", "cell": {"a": 5.289, "c": 10.422}, "sites": [["Cu", "4a", 0, 0, 0], ["Fe", "4b", 0, 0, 0.5], ["S", "8d", 0.2574, 0.25, 0.125]]}}, "values": {"volume_Å3_per_atom": 17.93, "density_g_per_cm3": 4.25, "formation_energy_eV_per_atom": -0.313, "band_gap_eV": 0.48, "least_direct_gap_eV": 0.66, "magnetic_order": "antiferromagnetic", "net_spin_moment_μB_per_formula_unit": 0.0, "largest_atomic_spin_moment_μB": 3.29}, "measured": ["Measured at an unlisted temperature: a = 5.289 Å and c = 10.422 Å (Elliot, Acta Crystallographica B, 2010; COD 2104742). The relaxed volume is 1.6% smaller. In the measured cell, the relaxed fractional coordinates put every atom within 0.02 Å of its measured place."], "notes_on_the_results": {"notes": ["Relaxed CuFeS₂: space group I-42d, 8 atoms in the primitive cell, 17.93 Å³ per atom, 4.25 g/cm³", "Neighbours: Cu has 4 S at 2.28 Å [CuS₄ tetrahedron]. Fe has 4 S at 2.25 Å [FeS₄ tetrahedron]. S has 2 Fe at 2.25 Å and 2 Cu at 2.28 Å. The shortest Cu–Cu distance is 3.69 Å, Cu–Fe 3.69 Å and Fe–Fe 3.69 Å.", "Formation energy: −0.313 eV per atom, from fcc Cu (space group Fm-3m), ferromagnetic bcc Fe (space group Im-3m) and orthorhombic S₈ (space group Fddd).", "Magnetism: antiferromagnetic, with no net moment. Spins are opposed in all of the Fe–Fe pairs at 3.69 Å and in none at 5.26 Å. The spins form alternating (001) layers, 2.6 Å apart. The moments within atomic spheres, whose radii are about 0.4 of each atom's shortest bond and so grow with it, are Fe ±3.29 μB.", "This is the lowest state found from 13 collinear starts. On one structure close to the final one, rougher runs with fewer k-points give the states these energies in meV per Fe, by the share of Fe–Fe pairs that are opposed: this order (all at 3.69 Å and none at 5.26 Å), −363; 3/4 at 3.69 Å and half at 5.26 Å, −284; half at 3.69 Å and none at 5.26 Å, −174; half at 3.69 Å and all at 5.26 Å, −165; parallel, 0. With each relaxed and with the full k-points, this state lies 342 meV per Fe below parallel spins. The list leaves out further states, from −80 up. In the list, the state at 0 is a metal.", "Band gap (MS2): 0.48 eV, indirect, from the zone-boundary point k = (0.5, 0.5, 0) to the zone-boundary point k = (0, 0, 1). The least direct gap is 0.66 eV, at the zone-boundary point k = (0.5, 0.5, 0). Here k is in the reciprocal axes of the conventional cell."]}, "run_times": {"this_calculation": ["VASP, MS2 single point, 8 runs (8 atoms, light settings): from 2.5 min (144 k-points) to 64 min (6×6×6 k-mesh, spin-polarised) on 4 vCPUs (AMD EPYC), summing to 1.9 h.", "VASP, MS2 single point, 10 runs (spin-polarised): from 4.3 min (8 atoms, 147 k-points) to 19 min (16 atoms, 108 k-points, light settings) on 16 vCPUs, summing to 1.8 h.", "The learned potential PET-OMat, finite-difference Hessian to precondition DFT's relaxation, 4 runs: from 11 s (8 atoms) to 12 s (16 atoms) on 4 vCPUs (AMD EPYC), summing to 45 s.", "VASP, MS2 relaxation, 4 runs (spin-polarised): from 7.8 min (8 atoms, 75 k-points, 4 steps) to 54 min (16 atoms, 48 k-points, 5 steps) on 16 vCPUs, summing to 1.7 h.", "VASP, MS2 single point with band energies (8 atoms, 147 k-points, bands at 135 k-points, spin-polarised): 10 min on 16 vCPUs (AMD EPYC).", "Together these used 66 vCPU-hours."]}}